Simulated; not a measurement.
{"formula": "Os", "space_group": "P6_3/mmc", "property": "the elastic constants, and the bulk, shear and Young's moduli", "method": {"name": "small strains, starting from the crystal as relaxed in rev-vdW-DF2", "program": "VASP 6.6.1", "run_in": "rev-vdW-DF2", "as_run": ["VASP strained the relaxed crystal, in rev-vdW-DF2."], "in_general": "The cell is strained slightly along each independent direction, its atoms are relaxed, and the elastic constants are read from the stresses, in the ground state's own method and magnetic order. The moduli are Hill's means for a dense polycrystal at 0 K. They say how a perfect crystal gives at first, and nothing of when it yields or breaks. Our DFT code, VASP or ABINIT gives the forces and stresses, and our own scripts fit the constants to them. Outside our DFT code they also relax the atoms, and they correct VASP's stress for its cutoff."}, "notes": ["VASP strained the relaxed crystal, in rev-vdW-DF2."], "structure": {"cell": {"a": 2.745, "c": 4.333}, "sites": [["Os", "2c", "1/3", "2/3", 0.25]], "relaxed_in": "rev-vdW-DF2", "starting_structure": "a measured one from the Crystallography Open Database"}, "values": {"bulk_modulus_in_GPa": 413, "shear_modulus_in_GPa": 268, "Young's_modulus_in_GPa": 660}, "notes_on_the_results": {"notes": ["Elastic constants in GPa (atoms relaxed under strains of about 2%, x along a and y in the plane of a and b): C₁₁ = 754, C₁₂ = 230, C₁₃ = 227, C₃₃ = 846, C₄₄ = 261.", "A polycrystal, by Hill's mean: bulk modulus 413 GPa, shear modulus 268 GPa, Young's modulus 660 GPa, Poisson's ratio 0.23."]}, "run_times": {"this_calculation": ["The learned potential PET-OMat, finite-difference Hessian to precondition DFT's relaxation, 4 runs (2 atoms): 1 to 9 s each on 4 vCPUs (AMD EPYC), summing to 19 s.", "VASP, rev-vdW-DF2 relaxation in a fixed cell for the elastic constants, 4 runs (2 atoms, 17,100 k-points): from 53 s (1 step) to 9.6 min (2 steps) on 16 vCPUs (AMD EPYC), summing to 21 min.", "Together these used 5.6 vCPU-hours."]}}